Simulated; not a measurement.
{"fragment": "CHCC", "formula": "C3H", "face": "W(110)", "about": "Part of a network of reactions for the thermal atomic layer deposition of W on itself. The slab was cut from the crystal at rev-vdW-DF2's lattice (a = 3.172 Å), and is 6.7 Å thick, with its lowest 50% of atoms held. In rev-vdW-DF2's tests of this slab with Cl, CO and an adatom, a finer k-mesh than the energies' moved an energy of adsorption by up to 0.04 eV (2.1%), a wider cell (where the site was the same) by 0.010 eV (0.5%), and more held layers by 0.02 eV (0.8%), where the percentages are of those energies' mean size.", "method": "Plane-wave PAW DFT. rev-vdW-DF2 made the structures and vibrations, from starts that learned potentials proposed, and r²SCAN+rVV10, optB88-vdW and RPBE are single points on those structures. optB88-vdW is close kin to rev-vdW-DF2, so their agreement shows little, and RPBE has no dispersion, so it binds large fragments too weakly. A star marks what is adsorbed. Each fragment is alone in its cell on a clean face, where a film that grows is crowded and rough. Energies are electronic, with no zero-point energy unless they say so. The slab is W64, with its lowest 32 atoms held, in a cell of 1.14 nm² by 22.5 Å, with a dipole correction. Its k-mesh is 3×3 for structures and 3×3 for energies, which are extrapolated from a Gaussian smearing of 0.2 eV. Each energy had a search for lower electronic states. rev-vdW-DF2's also tested for a magnet, and the other methods have spin only where it found one. Free molecules and solids were relaxed in rev-vdW-DF2 too, in cells and meshes of their own, and each method has one cutoff for them and the slab. Atoms count as bonded within 1.22 times the sum of their covalent radii plus 0.1 Å, and hollows of different stacking aren't told apart. Wavenumbers are with the slab held still, so by the reduced mass the stretch of a bond to one of its atoms is too low, by up to about half where that atom is much the lighter.", "search": "The learned potential PET-MAD relaxed 112 starts, which were made by docking it at random sites. It then tried 64 changes to the lowest. Another learned potential relaxed 144 more starts. DFT relaxed 2 of the proposed structures.", "known_errors": ["Against 9 binding energies of H, O and small molecules on Ru, Rh and Ir, derived from measurements, the mean absolute error was 0.33 eV (29% of the mean size) in rev-vdW-DF2, 0.49 (43%) in r²SCAN+rVV10, 0.33 (29%) in optB88-vdW and 0.29 (25%) in RPBE. In rev-vdW-DF2, all of them were too strong. RPBE's error is mostly that of NH₃ and two alkanes, which it binds too weakly or not at all. In rev-vdW-DF2, 7 differences between them of over 0.2 eV (0.61 on average) were 25% off, and 100% had the right sign. So rev-vdW-DF2 missed our pass mark (0.2 eV and 25%, with differences under 50% off and 85% right in sign). Trends between faces are barely tested. No measured case had a halogen, a precursor or a large ligand, or was on Mo or a compound.", "A random 75 early fragments were searched again, about three times as hard and from another seed. In rev-vdW-DF2 that found a state over 0.1 eV lower (3% of a mean formation energy) in 6 of them, by at most 0.8 eV. The larger ones among them had had about 50 to 65 starts on PET-MAD, where later ones have 112."], "formation_energy_eV": {"reaction": "3 CH4(g) → CHCC* + 5.5 H2(g)", "rev-vdW-DF2": 2.41, "r²SCAN+rVV10": 2.53, "optB88-vdW": 2.59, "RPBE": 3.39, "range": "0.98 eV, 36% of their mean size (0.18 eV without RPBE)", "signs": "agree"}, "in_rev-vdW-DF2": {"bonded": "C to 3 W (×3)", "bonds_to_the_slab_Å": {"C1–W(s)": [2.04, 2.19, 2.21], "C2–W(s)": [2.18, 2.2, 2.34], "C3–W(s)": [2.21, 2.23, 2.37]}, "own_bonds_Å": {"C1–C2": 1.4, "C2–C3": 1.48, "C3–H4": 1.1}, "bader_charge_e": -1.92, "bader_charges_e": {"C1": -0.79, "C2": -0.56, "C3": -0.66, "H4": 0.09}, "work_function_eV": {"clean": 5.02, "with_it": 4.88}, "d_band_centre_of_the_bonded_atoms_when_clean_eV": 0.0, "largest_move_of_a_slab_atom_Å": 0.14, "wavenumbers_cm-1": "259 362 365 426 476 532 558 693 845 929 1265 2990", "poses_and_their_eV_above_it_on_the_structures_mesh": [["C to 3 W (×3)", 0.0], ["C to 3 W; C to 2 W (×2)", 0.27]], "structure_Å": "C1 0.00 0.00 1.36; C2 1.03 -0.95 1.45; C3 1.04 -2.42 1.53; H4 0.98 -2.90 2.52; W(s) -0.45 -1.72 0.04; W(s) -1.29 0.96 0.09; W(s) 1.53 0.86 0.05; W(s) 2.54 -1.74 0.05; W(s) 0.63 -4.24 0.06"}, "run_times": ["a search for a fragment's poses with the learned potential PET-MAD (68 atoms): 157 s on 16 vCPUs (Intel Xeon).", "relaxations with a learned potential, and not DFT (68 atoms): 13 s on one shared H100.", "rev-vdW-DF2 relaxation of a slab, 3 runs (64 to 68 atoms): 78 to 118 s each on 16 vCPUs (AMD EPYC, Intel Xeon).", "rev-vdW-DF2 single point on a slab, with a search for lower electronic states, 3 runs (64 to 68 atoms): 35 to 337 s each on 16 vCPUs (AMD EPYC).", "r²SCAN+rVV10 single point on a slab, with a search for lower electronic states, 2 runs (64 to 68 atoms): 128 to 196 s each on 16 vCPUs (AMD EPYC, Intel Xeon).", "optB88-vdW single point on a slab, with a search for lower electronic states, 2 runs (64 to 68 atoms): 75 to 95 s each on 16 vCPUs (AMD EPYC, Intel Xeon).", "RPBE single point on a slab, with a search for lower electronic states, 2 runs (64 to 68 atoms): 36 to 43 s each on 16 vCPUs (AMD EPYC).", "rev-vdW-DF2 force constants of an adsorbate by finite differences in the DFT code (68 atoms): 1,741 s on 16 vCPUs (Intel Xeon)."]}